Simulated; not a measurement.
{"series": "WI2*, on the clean faces of conductors", "what_changes": "the face", "about": "These values are gathered from the members' own records, and the series may have further members that aren't given here. A pair of members is compared in the methods that have both. The methods disagree on it if two put it in opposite orders, each by more than any stated margin, and it's otherwise too close to tell if one is within that margin. Signs are counted likewise. A percentage is null where the mean size is within the margin. Agreement between methods doesn't show that they're right.", "quantities": [{"quantity": "the energy of W(solid) + 2 HI(g) → WI2* + H2(g), in eV", "methods_and_checks": ["Plane-wave PAW DFT. rev-vdW-DF2 made the structures and vibrations, from starts that learned potentials proposed, and r²SCAN+rVV10, optB88-vdW and RPBE are single points on those structures. optB88-vdW is close kin to rev-vdW-DF2, so their agreement shows little, and RPBE has no dispersion, so it binds large fragments too weakly. A star marks what is adsorbed. Each fragment is alone in its cell on a clean face, where a film that grows is crowded and rough. Energies are electronic, with no zero-point energy unless they say so. Against 9 binding energies of H, O and small molecules on Ru, Rh and Ir, derived from measurements, the mean absolute error was 0.33 eV (29% of the mean size) in rev-vdW-DF2, 0.49 (43%) in r²SCAN+rVV10, 0.33 (29%) in optB88-vdW and 0.29 (25%) in RPBE. In rev-vdW-DF2, all of them were too strong. RPBE's error is mostly that of NH₃ and two alkanes, which it binds too weakly or not at all. In rev-vdW-DF2, 7 differences between them of over 0.2 eV (0.61 on average) were 25% off, and 100% had the right sign. So rev-vdW-DF2 missed our pass mark (0.2 eV and 25%, with differences under 50% off and 85% right in sign). Trends between faces are barely tested. No measured case had a halogen, a precursor or a large ligand, or was on Mo or a compound. In all 26 whole reactions that were checked against tabulated enthalpies (of metal halides, carbonyls and RuO₄), all four methods put the way from the gaseous precursor to the film too far uphill, by a mean 1.6 to 1.9 eV a molecule (47% to 57% of the mean size). Their spread doesn't show this error, and how it's shared among the steps is unknown."], "members": [{"member": "W(110)", "note": "It is 0.16 eV higher in rev-vdW-DF2 in the lowest pose found with no bond past the usual limit. In DFT 1 of its 6 starts didn't stay whole, and the lowest of those became WI* + I*, so this minimum may be a high and short-lived one, whose energy is no guide to how strongly the face binds it.", "rev-vdW-DF2": -3.44, "r²SCAN+rVV10": -3.81, "optB88-vdW": -3.46, "RPBE": -2.37}, {"member": "tetragonal WSi₂(112)", "note": "In DFT 1 of its 3 starts didn't stay whole, and the lowest of those became WI* + I*, so this minimum may be a high and short-lived one, whose energy is no guide to how strongly the face binds it.", "rev-vdW-DF2": -2.73, "r²SCAN+rVV10": -3.02, "optB88-vdW": -2.79, "RPBE": -2.1}], "agreement": {"margin": 0.05, "all methods but RPBE": {"on_each_member's_sign": {"agree": 2, "disagree": 0}, "on_each_pair's_order": {"agree": 1, "disagree": 0}}, "all methods": {"on_each_member's_sign": {"agree": 2, "disagree": 0}, "on_each_pair's_order": {"agree": 1, "disagree": 0}}, "r²SCAN+rVV10 against rev-vdW-DF2": {"on_each_member's_sign": {"agree": 2, "disagree": 0}, "on_each_pair's_order": {"agree": 1, "disagree": 0}, "mean_difference": -0.33, "mean_absolute_difference_as_percent_of_the_mean_size": 10.7, "mean_absolute_difference_in_changes_between_members_as_percent_of_their_mean_size": 11.3}, "optB88-vdW against rev-vdW-DF2": {"on_each_member's_sign": {"agree": 2, "disagree": 0}, "on_each_pair's_order": {"agree": 1, "disagree": 0}, "mean_difference": -0.04, "mean_absolute_difference_as_percent_of_the_mean_size": 1.3, "mean_absolute_difference_in_changes_between_members_as_percent_of_their_mean_size": 5.6}, "RPBE against rev-vdW-DF2": {"on_each_member's_sign": {"agree": 2, "disagree": 0}, "on_each_pair's_order": {"agree": 1, "disagree": 0}, "mean_difference": 0.85, "mean_absolute_difference_as_percent_of_the_mean_size": 27.6, "mean_absolute_difference_in_changes_between_members_as_percent_of_their_mean_size": 62.0}}}]}